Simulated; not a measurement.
{"material": "A free film of β (C2/m) Ga2O3 with (010) faces, 3 layers of cations thick, at its crystal's own lattice, bare", "series": ["A free film of β (C2/m) Ga2O3 with (010) faces, at its crystal's own lattice, bare. What changes is the thickness."], "method": "Plane-wave PAW DFT in VASP 6.6.1, with static nuclei and a 600 eV cutoff, on a neutral periodic film of Ga12O18 with 14 Å of vacuum and a dipole correction. It was cut from the crystal's r²SCAN+rVV10 structure (indexed on a cell of 12.246, 3.042 and 5.813 Å at 90.0°, 103.8° and 90.0°), with a face of 5.813 × 12.242 Å at 76.3°. Energies are on a 3×1 k-mesh that is shifted off Γ. Levels are on a 4×2 one with Γ, which can miss a band's edge, and so are HSE06's energies, as differences from r²SCAN+rVV10's. One-shot HSE06 is HSE06's energy and levels on r²SCAN+rVV10's orbitals, without self-consistency. There is no vibrational energy, substrate or electrode. The learned potential PET-MAD, with an electrostatic term of ours, relaxed 2104 arrangements of a face on 4 cuts of the crystal, with the inside held, and then 115 whole films. It also relaxed 20 starts made from the forms that like films take at another thickness or strain, in a smaller cell or in a like compound. With steps from PET-MAD, r²SCAN+rVV10 relaxed 10 structures, and this is the lowest. The others ended +0.71, +1.01, +1.71, +1.71, +2.82, +2.82, +2.82, +2.92 and +2.92 eV from it. One that only DFT keeps may have little or no barrier against leaving its phase. No larger cell was searched, and no other phase unless this film or a like one fell into it. Every atom was free, with no symmetry. The other functionals' values are single points on that structure and on its crystal's. By our own marks, a film keeps its phase if at most a twentieth of its middle layers' bonds break, as few are new, and as vectors they lie within 0.35 Å of the crystal's on average. A bond that moves by over 1.2 Å counts as broken.", "known_errors": ["r²SCAN+rVV10's bare surface energies, as means over Wulff shapes, against 17 measured on oxides, nearly all by calorimetry on powders: 28% off on average (our mark is 25%), and 7 are too large in size; the changes between them are 79% off (mark 50%), and 37 of 49 go the right way. This missed our marks. The measurements disagree too: monoclinic ZrO2 has 3.45 J/m² by its heat of solution (Radha et al., 2009), and 1.93 by that of adsorbing water (Drazin and Castro, 2015).", "r²SCAN+rVV10's shifts of the outer atoms, against 18 from diffraction on TiO2, Al2O3, MgO and ZnO: 64% off on average (our mark is 40%), and 12 are too large in size; 16 of 18 have the right sign. This missed our marks.", "The crystals' ionisation energies in HSE06, one-shot or self-consistent, against 9 from photoemission on oxides and GaN: 7% off on average (our mark is 10%), and 3 are too large in size; the changes between them are 71% off (mark 50%), and 24 of 27 go the right way. This missed our marks.", "A search with twice the effort, from another seed, found a lower form, by over 0.02 J/m², in 0 of 40 bare films that keep their phase. The largest gain was 0.00 J/m², or 0% of their mean surface energy.", "The records give the forms so found, but a film with no such start may have missed as much.", "In PBEsol, Quantum ESPRESSO's energies for each area differ from VASP's by 1.1% on average, in 82 of our bare films.", "On average over the 11 of our bare Ga2O3 films that had both, one-shot HSE06 differs from self-consistent HSE06 by 0.3% in the energy for each area, +0.09 eV (+1.2%) in the ionisation energy and +0.02 eV (+0.5%) in the gap."], "doubts": ["It was cut through a plane of cations, which left at least one face grooved or stepped, with its outer plane only partly filled. Its layers here are equal groups of cations in order of their heights as cut, and one may span two planes.", "Some of these results are doubtful; see the notes after them."], "thickness_at_the_crystal's_density_nm": 0.46, "r²SCAN+rVV10_phase": "Of the 20 bonds that its middle has as cut, it has broken 8, and it has made 2 new. As vectors they lie 1.39 Å from the crystal's. The coordination there is 3.9. So it has left its phase, as it was cut.", "energies": {"about": "The film's energy over that of its crystal, for the area of its two faces, so it's their mean.", "excess_energy_J_per_m2": {"r²SCAN+rVV10": 1.226, "r²SCAN": 1.025, "PBEsol": 0.889, "LDA": 1.085, "one-shot HSE06": 0.864, "spread_as_percent_of_the_main_value": 30}, "the_compound's_usual_phase": "β (C2/m)", "the_film's_energy_over_that_phase's_crystal_meV_per_cation": {"r²SCAN+rVV10": 881.7, "r²SCAN": 736.9, "PBEsol": 639.5, "LDA": 780.5, "one-shot HSE06": 621.3}}, "r²SCAN+rVV10_stress": {"about": "The film's stress beyond its crystal's, as the mean of its two faces. It's positive where a face would shrink, and x is along the cell's first axis.", "excess_stress_N_per_m": {"xx": -0.88, "yy": 0.69, "xy": -0.69}}, "levels_eV": {"the_top's_vacuum_over_the_bottom's": {"r²SCAN+rVV10": 0.0, "r²SCAN": 0.0, "PBEsol": 0.0, "LDA": 0.0}, "about_the_edges": "Against the vacuum beside each face. The film's own edges are its last filled and first empty levels, wherever in the film they lie.", "the_film's_own_edges": {"r²SCAN+rVV10": {"top": {"ionisation_energy": 7.55, "electron_affinity": 4.42}, "bottom": {"ionisation_energy": 7.55, "electron_affinity": 4.42}, "gap": 3.14}, "one-shot HSE06": {"top": {"ionisation_energy": 8.42, "electron_affinity": 4.12}, "bottom": {"ionisation_energy": 8.42, "electron_affinity": 4.12}, "gap": 4.3}}}, "r²SCAN+rVV10_structure": {"about": "Coordinations are Hoppe's effective ones, with their weighted bond lengths. An anion's charge is Bader's, with its hydrogens'. A face's anions are those down to 1.2 Å under its outer layer of cations.", "space_group_within_0.05_A": "P-1", "its_cut_leaves_two_like_faces": true, "the_crystal": {"coordination": 4.9, "bond_A": 1.931, "bader_charge_e": 1.95, "anions": ["4 O on 3 cations at 1.89 Å, -1.30 e", "2 O on 4 cations at 2.01 Å, -1.30 e"]}, "layers_of_cations_from_the_top": {"coordination": [4.2, 3.9, 4.2], "bond_A": [1.887, 1.882, 1.887], "bader_charge_e": [1.91, 1.9, 1.91]}, "each_face's_anions_and_any_foreign_ones_inside": {"top": ["1 O on 2 cations at 1.81 Å, -1.21 e", "8 O on 3 cations at 1.92 Å, -1.28 e"], "bottom": ["1 O on 2 cations at 1.81 Å, -1.21 e", "8 O on 3 cations at 1.92 Å, -1.28 e"]}, "cell_A": [[5.813, 0.0, 0.0], [2.898, 11.894, 0.0], [0.0, 0.0, 18.9]], "fractional_positions": {"O": "0.2328 0.1862 0.6286; 0.2511 0.4697 0.6110; 0.7549 0.4692 0.5894; 0.6346 0.2629 0.5615; 0.8175 0.7009 0.5605; 0.3193 0.6843 0.5524; 0.4478 0.9348 0.5354; 0.9762 0.0418 0.5279; 0.1125 0.3572 0.5108; 0.3868 0.1430 0.4892; 0.5232 0.4584 0.4721; 0.0515 0.5654 0.4646; 0.1799 0.8159 0.4476; 0.6817 0.7994 0.4395; 0.8647 0.2373 0.4385; 0.7443 0.0311 0.4106; 0.2482 0.0306 0.3891; 0.2666 0.3140 0.3714", "Ga": "0.3164 0.3062 0.5884; 0.2497 0.0752 0.5647; 0.9711 0.5469 0.5646; 0.4570 0.5370 0.5610; 0.5044 0.7764 0.5219; 0.7915 0.3543 0.5099; 0.7078 0.1459 0.4901; 0.9948 0.7238 0.4781; 0.0422 0.9632 0.4390; 0.5282 0.9533 0.4354; 0.2497 0.4251 0.4353; 0.1830 0.1941 0.4116"}}, "notes_on_the_results": {"doubts": ["This film has left the phase that it was cut from, so its values are those of the lowest form that was found, and its energy for each area isn't that phase's surface energy. "]}, "run_times": ["a crystal's r²SCAN+rVV10 relaxation in VASP, with steps from PET-MAD, 2 runs (10 atoms): 616 to 629 s each on 16 vCPUs (AMD EPYC).", "a search of the faces with the learned potential PET-MAD, 5 runs (30 atoms): 177 to 806 s each on 16 vCPUs (AMD EPYC, Intel Xeon).", "a film's r²SCAN+rVV10 relaxation in VASP, with steps from PET-MAD, 25 runs (30 atoms): 486 to 2,407 s each on 16 vCPUs (AMD EPYC, Intel Xeon).", "relaxations with the learned potential PET-MAD, 4 runs (30 atoms): 56 to 80 s each on 8 vCPUs (AMD EPYC, Intel Xeon).", "a film's single points in VASP, in r²SCAN+rVV10, r²SCAN, PBEsol and the LDA, with Bader's charges by critic2 (30 atoms): 689 s on 16 vCPUs (Intel Xeon).", "a film's one-shot HSE06 single point in VASP, after one in r²SCAN+rVV10 (30 atoms): 687 s on 16 vCPUs (AMD EPYC).", "a crystal's single points in VASP, in r²SCAN+rVV10, r²SCAN, PBEsol and the LDA, with Bader's charges by critic2 (10 atoms): 716 s on 8 vCPUs (AMD EPYC).", "a crystal's one-shot HSE06 single point in VASP, after one in r²SCAN+rVV10, 2 runs (10 atoms): 464 to 1,780 s each on 16 vCPUs (AMD EPYC).", "a crystal's single points in VASP, in r²SCAN+rVV10, r²SCAN, PBEsol and the LDA, with Bader's charges by critic2 (10 atoms): 281 s on 16 vCPUs (Intel Xeon)."]}